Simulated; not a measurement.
{"formula": "MgHfAs2", "space_group": "R-3m", "property": "band gap", "method": {"name": "HSE06, without phonons or spin–orbit coupling", "program": "dft", "known_error": "In our tests HSE06 closed several narrow gaps, of up to 0.3 eV, and an optical one of 0.75 eV. A zero can also be false where the real crystal has a lower symmetry."}, "structure": {"cell": {"a": 3.848, "c": 19.213}, "sites": [["Mg", "3a", 0, 0, 0], ["Hf", "3b", 0, 0, 0.5], ["As", "6c", 0, 0, 0.2481]], "relaxed_in": "r²SCAN", "starting_structure": "a calculated one from the Alexandria database"}, "values": {"band_gap_eV": 0.0}, "ground_state": {"method": "r²SCAN", "program": "dft", "energy_above_hull_meV_per_atom": 0, "band_gap_eV": 0.0, "band_gap_with_spin_orbit_eV": 0.0, "magnetic_order": "none"}, "run_times": {"this_property": ["HSE06 single point with band energies (4 atoms, 196 k-points, bands at 1 k-point): 11 s on 16 vCPUs (AMD EPYC)."]}}